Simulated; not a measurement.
{"formula": "Tl3VCl6", "space_group": "P2_1/c", "property": "effective masses", "method": {"name": "r²SCAN+U+rVV10 without spin–orbit coupling or phonons, as the bare bands' conductivity masses, averaged over each edge's carriers at 300 K", "program": "The DFT code and BoltzTraP2 26.3.1"}, "notes": ["A carrier's mass is the harmonic mean over directions.", "The distance to the next band is the least at one k-point, among the states within 0.1 eV of the edge.", "A density-of-states mass is that of one band with both spins which would hold as many carriers.", "Spin–orbit coupling on its heavy atoms can change the masses markedly.", "The moments are held in their order, which a real crystal may have lost at 300 K. Another order, even of nearly the same energy, can halve or double a heavy mass.", "These masses can depend strongly on the U, and with the same U two codes differed by a quarter in one of our tests. Real carriers in such a crystal may hop as small polarons, which are left out.", "Coordinates of k are in the reciprocal axes of the conventional cell.", "The remaining notes are on the crystal's structure and ground state.", "In our tests on five chlorides and bromides, the gap in r²SCAN with a U was up to 1.5 eV too narrow.", "r²SCAN+U+rVV10 can choose the wrong magnetic order, or give one to a crystal that really has none."], "caution": "Some of these results are doubtful; see the notes after them.", "values": {"electron_mass_mₑ": 6.1, "electron_masses_by_direction_mₑ": {"at 24° from [101]": 3.5, "along b": 5.7, "at 10° from [10−1]": 33}, "electron_density_of_states_mass_mₑ": 3.7, "effective_density_of_conduction_states_at_300_K_per_cm3": 1.8e+20, "conduction_bottom_at": "zone-boundary point k = (0.5, 0, 0)", "distance_to_the_next_conduction_band_of_its_spin_eV": 0.0, "distance_to_the_conduction_bottom_of_the_other_spin_eV": 1.12, "hole_mass_mₑ": 2.4, "hole_masses_by_direction_mₑ": {"at 4° from c": 1.5, "along b": 2.2, "at 4° from the normal to the bc plane": 10}, "hole_density_of_states_mass_mₑ": 2.5, "effective_density_of_valence_states_at_300_K_per_cm3": 1e+20, "valence_top_at": "near k = (0.24, 0, −0.14)", "distance_to_the_next_valence_band_of_its_spin_eV": 0.09, "distance_to_the_valence_top_of_the_other_spin_eV": 0.53}, "structure": {"cell": {"a": 6.808, "b": 8.02, "c": 11.843, "beta": 120.17}, "sites": [["Tl", "2a", 0, 0, 0], ["Tl", "4e", 0.2012, 0.084, 0.7486], ["V", "2d", 0.5, 0, 0.5], ["Cl", "4e", 0.1689, 0.1483, 0.4673], ["Cl", "4e", 0.2944, 0.7422, 0.4362], ["Cl", "4e", 0.4006, 0.0532, 0.2784]], "relaxed_in": "r²SCAN+U+rVV10 (U = 1 eV on V)", "starting_structure": "a calculated one from the Alexandria database"}, "ground_state": {"method": "r²SCAN+U+rVV10", "program": "dft", "energy_above_hull_meV_per_atom": 19, "magnetic_order": "ferromagnetic", "kind_of_order_is_decided_in_this_method": false}, "notes_on_the_results": {"notes": ["HSE06 puts the valence top at zone-boundary point k = (0.5, 0, 0), so the holes' masses may differ from these.", "The gap of these bands, 1.23 eV, is well under HSE06's, 2.57, but HSE06 can overstate the gaps of such compounds, so either may be the nearer.", "The remaining notes are on the crystal's structure and ground state.", "The magnetic order is undecided, since the lowest states are too close to rank with confidence.", "The gap depends on the order: in r²SCAN+U+rVV10 and on the same k-points, another state, with opposed spins and no net moment, has a gap that is 0.17 eV wider."], "on_the_method": {"known_error": "We have no test on magnets or on bands as narrow as its electrons', whose masses depend strongly on the functional and the U, and whose real carriers often hop as small polarons."}}, "run_times": {"this_property": ["r²SCAN+U+rVV10 single point with band energies, 7 runs (20 atoms, 72 k-points, spin-polarised): from 25 s (bands at 1 k-point) to 2.9 min (bands at 320 k-points) on 16 vCPUs (Intel Xeon), summing to 11 min.", "BoltzTraP2, band interpolation and Boltzmann transport (20 atoms, 6 bands, 554 irreducible k-points): 12 s on 4 vCPUs (Intel Xeon).", "Together these used 3.0 vCPU-hours."]}}